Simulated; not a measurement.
{"formula": "Sr3NiTc2O9", "space_group": "P-3m1", "property": "electric field gradients and quadrupole couplings", "method": {"name": "r²SCAN+U (U = 2.4 eV on Ni)", "program": "our DFT code", "known_error": "In our tests on 74 crystals, none a known magnet or with a U, 83 quadrupole couplings lay typically 10% from the measured ones, but small ones can be far off, and in four salts with nearly degenerate d orbitals Fe's Mössbauer splittings were mostly 1.6 to 3 times too large."}, "notes": ["The gradients are for atoms at rest. Vzz is the tensor's principal value of largest size. A coupling is the size of eQVzz/h, for the isotope's tabulated quadrupole moment Q (Stone, IAEA, INDC(NDS)-0833, 2021). A site's number counts its element's sites in the structure's order.", "The gradient at Ni is less sure than the known error says. In our repeats of gradients over 0.3 × 10²¹ V/m² that passed our other checks, our DFT code's and VASP's sizes differed by over a quarter at 17 of 48 sites of Ni and 12 of 44 of Ir, against 4% of all others.", "The remaining notes are on the crystal's structure and ground state.", "r²SCAN+U can choose the wrong magnetic order, or give one to a crystal that really has none."], "caution": "Some of these results are doubtful; see the notes after them.", "values": {"sites": {"Sr1": {"Vzz_1e21_V_per_m2": 2.15, "asymmetry": 0.74, "isotope": "87Sr", "quadrupole_coupling_size_MHz": 15.8, "highest_NQR_line_MHz": 2.52}, "Sr2": {"Vzz_1e21_V_per_m2": -1.78, "asymmetry": 0.9, "isotope": "87Sr", "quadrupole_coupling_size_MHz": 13.1, "highest_NQR_line_MHz": 2.04}, "Ni": {"Vzz_1e21_V_per_m2": -0.63, "asymmetry": 0.01, "isotope": "61Ni", "quadrupole_coupling_size_MHz": 2.45, "highest_NQR_line_MHz": 1.23}, "Tc": {"Vzz_1e21_V_per_m2": 4.01, "asymmetry": 0.15, "isotope": "99Tc", "quadrupole_coupling_size_MHz": 12.5, "highest_NQR_line_MHz": 2.08}, "O1": {"Vzz_1e21_V_per_m2": 6.12, "asymmetry": 0.36, "Vzz_axis": "towards a neighbouring Tc", "isotope": "17O", "quadrupole_coupling_size_MHz": 3.79, "highest_NQR_line_MHz": 1.11}, "O2": {"Vzz_1e21_V_per_m2": 6.55, "asymmetry": 0.44, "Vzz_axis": "along its bonds to Ni and Tc", "isotope": "17O", "quadrupole_coupling_size_MHz": 4.06, "highest_NQR_line_MHz": 1.17}}}, "structure": {"cell": {"a": 5.562, "c": 6.836}, "sites": [["Sr", "1a", 0, 0, 0], ["Sr", "2d", "1/3", "2/3", 0.3453], ["Ni", "1b", 0, 0, 0.5], ["Tc", "2d", "1/3", "2/3", 0.8315], ["O", "3e", 0.5, 0, 0], ["O", "6i", 0.1706, 0.8294, 0.6735]], "relaxed_in": "r²SCAN+U (U = 2.4 eV on Ni)", "starting_structure": "a calculated one from the Alexandria database"}, "ground_state": {"method": "r²SCAN+U", "program": "our DFT code", "energy_above_hull_meV_per_atom": 0, "magnetic_order": "antiferromagnetic", "kind_of_order_is_decided_in_this_method": false}, "notes_on_the_results": {"notes": ["By Löwdin's projections, O1's p orbital along the axis of Vzz holds 1.55 electrons, and the two across it 1.71 each on average; O2's p orbital along the axis of Vzz holds 1.56 electrons, and the two across it 1.72 each on average. These counts move charge from anions to cations, so they compare only between sites with like neighbours, and to about 0.03 electron. In our tests an imbalance of under 0.2 electron followed the gradient poorly.", "At Sr1, Sr2, Ni and Tc, a coarser mesh of k-points may change the gradient by up to a quarter, or by 0.04 × 10²¹ V/m² where it is small.", "The gradients are those of the magnetic state, whose order, uneven filling of the orbitals or slight distortion can give a site a gradient or an asymmetry that the structure's symmetry forbids. Where it makes a site's atoms differ, the largest is given. Vzz runs from +2.53 to +6.12 at O1 and from +4.47 to +6.55 at O2. An NQR line leaves out the hyperfine field of that order, which would split it.", "Where the asymmetry is near 1, Vzz's sign and axis say little.", "The remaining notes are on the crystal's structure and ground state.", "The magnetic order is undecided, since the states that were compared may fill their orbitals differently.", "In its magnetic order, a distortion strains the crystal by up to 1.8% and shifts atoms by up to 0.03 Å, which is averaged out in the structure that is given.", "The electrons with a U may settle in several states, and this is the lowest that a search found in this cell.", "The crystal comes out as a metal with its U, which suits insulators: a U favours moments, and an order of charges or orbitals that would open a gap can be missed."]}, "run_times": {"this_property": ["Our DFT code, r²SCAN+U single point with electric field gradients, 2 runs (30 atoms, spin-polarised): 1.7 min (150 k-points) and 2.1 min (280 k-points) on 16 vCPUs (Intel Xeon).", "Our DFT code, r²SCAN+U single point (30 atoms, 400 k-points, spin-polarised): 3.6 min on 16 vCPUs (Intel Xeon).", "Together these used 2.0 vCPU-hours."]}}